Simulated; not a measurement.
{"formula": "Na2TmWO4(PO4)", "space_group": "Ibca", "property": "surface energy and band edges", "of": {"face": "(0 1 1)", "termination": "Na, with Tm at 0.32 Å beneath it as cut"}, "method": {"name": "r²SCAN on a slab, with HSE06 for the band edges that are marked so", "program": "our DFT code", "known_error": "In our tests on ten faces, ionisation energies were on average 0.4 eV off in HSE06 and 0.8 in r²SCAN, and up to 1.1 and 1.7 too low (MgO), and seven faces' affinities 0.3 and 0.4 eV off on average, and up to 0.9 and 1.2; the surface energy is untested."}, "notes": ["The band edges are the crystal's own, and leave out the face's states in the gap.", "The cut breaks 8.2 Na–O (2.27 to 2.90 Å) and 8.2 Tm–O (2.24 to 2.39 Å) bonds per nm², for the two new faces together.", "The band edges leave out the 4f levels of Tm, which may really lie in the gap and set the ionisation energy or the affinity.", "The slab is bare and stoichiometric. A learned potential (PET-OMat) chose its cut and starting positions, from which r²SCAN relaxed it, with its middle held. A reconstruction may have been missed.", "The values leave out spin–orbit coupling.", "The remaining notes are on the crystal's structure and ground state.", "Tm is calculated as trivalent, with its 4f electrons held in the core, so their moment and levels are left out. Its PAW file is pslibrary's, regenerated with an added f projector that was set by agreement with VASP.", "Tm's empty 4f level may really lie below the conduction band, and narrow the gap.", "The gap in r²SCAN is usually too narrow, unless a real 4f level lies inside it.", "The ground state's values with spin–orbit coupling are our DFT code's without it, plus the changes that VASP finds in r²SCAN, since our DFT code can't add it with our PAW files that hold 4f electrons in the core."], "structure": {"cell": {"a": 6.782, "b": 11.97, "c": 17.979}, "sites": [["Na", "16f", 0.0056, 0.0569, 0.1542], ["Tm", "8d", 0.25, 0.3209, 0], ["W", "8e", 0, 0.25, 0.3238], ["P", "8d", 0.25, 0.0678, 0], ["O", "16f", 0.0408, 0.129, 0.7696], ["O", "16f", 0.073, 0.1484, 0.0065], ["O", "16f", 0.2142, 0.2269, 0.3802], ["O", "16f", 0.2409, 0.0088, 0.5682]], "relaxed_in": "r²SCAN", "starting_structure": "a calculated one from the Materials Project", "slab": {"atoms": 156, "thickness_A": 29.9, "surface_cell": {"a": 6.78, "b": 11.32, "gamma": 72.6}}}, "values": {"surface_energy_J_per_m2": 0.71, "ionisation_energy_eV": 6.4, "electron_affinity_eV": 1.05, "ionisation_energy_hse06_eV": 7.18, "electron_affinity_hse06_eV": 0.71, "gap_at_face_eV": 5.03, "filled_surface_states_above_valence_top_eV": 0.32, "tensile_surface_stress_averaged_over_directions_N_per_m": 0.3, "outer_atoms_move_out_from_slab_middle_A": {"Na": -0.33}}, "ground_state": {"method": "r²SCAN", "program": "our DFT code", "energy_above_hull_meV_per_atom": 22, "magnetic_order_without_4f_moments": "none"}, "run_times": {"this_property": ["The learned potential PET-OMat, first guess at the structure, which DFT may not use (52 atoms): 12 s on 4 vCPUs (AMD EPYC).", "The learned potential PET-OMat, screening and relaxations of candidate slabs, 4 runs: from 3.5 min (at most 128 atoms, 1 face) to 17 min (at most 200 atoms, 6 faces) on 16 vCPUs, summing to 37 min.", "Our DFT code, r²SCAN relaxation in a fixed cell, 6 runs (cell with vacuum): from 37 s (156 atoms, 6 k-points, 3 steps) to 6.3 min (104 atoms, 9 k-points, 8 steps) on 16 vCPUs, summing to 14 min.", "Our DFT code, r²SCAN single point, 9 runs: from 15 s (104 atoms, 4 k-points, cell with vacuum) to 1.8 min (156 atoms, 9 k-points, cell with vacuum) on 16 vCPUs, summing to 6.3 min.", "Our DFT code, r²SCAN single point, 2 runs (52 atoms): 25 s (16 k-points) and 53 s (18 k-points) on 4 vCPUs (Intel Xeon).", "Our DFT code, r²SCAN single point with band energies, 3 runs (156 atoms, cell with vacuum): from 1.8 min (4 k-points, bands at 14 k-points) to 5.0 min (9 k-points, bands at 15 k-points) on 16 vCPUs, summing to 9.8 min.", "Our DFT code, r²SCAN single point with band energies, 2 runs (52 atoms, bands at 1 k-point): 30 s (16 k-points) and 31 s (12 k-points) on 4 vCPUs (Intel Xeon).", "Our DFT code, HSE06 single point with band energies (52 atoms, 16 k-points, bands at 1 k-point): 5.5 min on 32 vCPUs (Intel Xeon).", "Our DFT code, HSE06 single point, 2 runs (104 atoms, 4 k-points, cell with vacuum): 36 min to 2.2 h each on 32 vCPUs (Intel Xeon).", "Together these used 111 vCPU-hours.", "These runs were for 3 cuts of its faces together."]}}